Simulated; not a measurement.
{"formula": "KEuPSe4", "space_group": "P2_1/m", "property": "relaxed structure and ground state", "method": {"name": "PBE0", "program": "our DFT code", "in_general": "The crystal is relaxed with density functional theory in our DFT code, a plane-wave PAW code, using PBE0, a hybrid functional with a quarter of exact exchange, with spin. DFT starts from a learned potential's guess (PET-MAD or PET-OMat) where that lies near the starting structure, and from the starting structure too where the guess goes far. A few collinear magnetic orders are tried wherever a moment survives, and the relaxation keeps the starting symmetry unless such an order lowers it. All this is at 0 K, for perfectly ordered crystals, without zero-point energy, spin–orbit coupling, a Hubbard U or long-range dispersion forces. Here r²SCAN relaxes each crystal first and searches its magnetic orders. PBE0 then relaxes it again on a coarser k-mesh, and its energy is corrected to the usual mesh by the change that r²SCAN shows between the two. In HSE06, where we tested it, that leaves an error of about 2 meV per atom in an insulator, and up to 20 in a metal. Where both functionals give a crystal no moments and a gap of over 0.15 eV, and r²SCAN shows that the coarser mesh displaces its structure, that is corrected in the same way.", "caveats": ["With divalent europium a hybrid's gap can depend on the code. In HSE06, on the same structures of 18 such crystals, VASP's gap was 6 to about 75% narrower than that of our DFT code, with a median of 13%. The difference was mostly about 0.2 eV, so it matters most in narrow gaps. Our DFT code is probably nearer to HSE06's own result, since its all-electron and PAW gaps agreed within 3% in three such crystals, though no independent code has confirmed that."]}, "notes": ["Eu's 4f electrons are in the valence. Functionals often place such levels poorly, and we haven't tested PBE0 on them."], "caution": "Some of these results are doubtful; see the notes after them.", "structure": {"cell": {"a": 6.966, "b": 7.069, "c": 9.215, "beta": 107.13}, "sites": [["K", "2e", 0.2511, 0.25, 0.437], ["Eu", "2e", 0.2664, 0.25, 0.9515], ["P", "2e", 0.7053, 0.25, 0.8121], ["Se", "2e", 0.8752, 0.25, 0.0545], ["Se", "2e", 0.8975, 0.25, 0.662], ["Se", "4f", 0.5026, 0.4961, 0.7672]], "relaxed_in": "PBE0", "starting_structure": "a measured one from the Crystallography Open Database", "before_relaxation": {"space_group": "P2_1/m", "cell": {"a": 6.847, "b": 6.952, "c": 9.044, "beta": 107.68}, "sites": [["K", "2e", 0.2265, 0.25, 0.4305], ["Eu", "2e", 0.2713, 0.25, 0.9525], ["P", "2e", 0.6985, 0.25, 0.8037], ["Se", "2e", 0.8702, 0.25, 0.0529], ["Se", "2e", 0.9007, 0.25, 0.655], ["Se", "4f", 0.4951, 0.5018, 0.7558]]}}, "values": {"volume_Å3_per_atom": 30.97, "density_g_per_cm3": 4.12, "formation_energy_eV_per_atom": -1.128, "band_gap_eV": 2.58, "magnetic_order": "ferromagnetic", "net_spin_moment_μB_per_formula_unit": 7.0, "largest_atomic_spin_moment_μB": 6.93}, "measured": ["Measured at 173 K: a = 6.847 Å, b = 6.952 Å, c = 9.044 Å and β = 107.68° (Aitken et al., Inorganic Chemistry, 2000; COD 4320829). The relaxed volume is 5.7% larger. In the measured cell, the relaxed fractional coordinates put every atom within 0.17 Å of its measured place."], "notes_on_the_results": {"notes": ["Relaxed KEuPSe₄: space group P2_1/m, 14 atoms in the primitive cell, 30.97 Å³ per atom, 4.12 g/cm³", "Neighbours: K has 8 Se at 3.41 to 3.72 Å [1 more Se at 4.37 Å]. Eu has 8 Se (6 at 3.11 to 3.20 and 2 at 3.67 Å) [1 more Se at 4.06 Å]. P has 4 Se (1 at 2.19 and 3 at 2.20 Å). Se1 has 1 P at 2.20 Å, 3 Eu (1 at 3.14 and 2 at 3.67 Å) and 1 K at 3.72 Å. Se2 has 1 P at 2.19 Å, 1 Eu at 3.11 Å and 3 K (1 at 3.66 and 2 at 3.72 Å). Se3 has 1 P at 2.20 Å, 2 Eu at 3.17 and 3.20 Å and 2 K at 3.41 and 3.50 Å. The shortest Eu–P distance is 3.65 Å and K–P 3.94 Å.", "DFT ends in this structure both from the starting structure and from a learned potential's guess. Those two relaxations were in r²SCAN, from whose result PBE0 went on.", "Formation energy: −1.128 eV per atom, from bcc K (space group Im-3m), distorted bcc Eu (space group Cmme, antiferromagnetic in the lowest state that our search found in PBE0), black P (space group Cmce; measured enthalpies usually start from red P or else from white P, which lies higher) and trigonal Se (space group P3_121).", "Magnetism: undecided, since PBE0 can't rank its best parallel and opposed orders. The results here are for the one that is ferromagnetic, with a net moment of 7.00 μB per formula unit (μ₀M = 0.376 T). The pairs that Se bridges at over 140° are Eu–Se–Eu at 6.97 Å (150°) and 7.07 Å (149°). The moments within atomic spheres, whose radii are about 0.4 of each atom's shortest bond and so grow with it, are Eu 6.93 μB. r²SCAN searched the magnetic orders from ten collinear starts, and its best with opposed spins was then relaxed in PBE0 too. In PBE0 that lies 0.1 meV per Eu above parallel spins, which is too little to rank them. r²SCAN favours opposed spins, so an order that wasn't run in PBE0 may lie lower than either. So that difference isn't given as the energy between orders. In r²SCAN itself, the best order with opposed spins lies 0.1 meV per Eu below parallel spins.", "r²SCAN had relaxed the crystal to 29.63 Å³ per atom.", "Band gap (PBE0): 2.58 eV on the run's own k-mesh. The search for edges between its points didn't find this state of the orbitals again, so the gap may be smaller."], "on_the_method": {"caveats": ["The search for edges between its points didn't find this state of the orbitals again, so the gap may be smaller."]}}, "run_times": {"this_calculation": ["Our DFT code, r²SCAN single point, 10 runs (spin-polarised): from 14 s (14 atoms, 36 k-points, light settings) to 32 s (28 atoms, 4 k-points) on 4 vCPUs (AMD EPYC), summing to 3.1 min.", "Our DFT code, r²SCAN single point, 15 runs (spin-polarised): from 8 s (28 atoms, 15 k-points, light settings) to 37 s (14 atoms, 128 k-points) on 16 vCPUs, summing to 5.2 min.", "Our DFT code, r²SCAN relaxation, 2 runs (14 atoms, spin-polarised): 17 s (24 k-points, 5 steps) and 25 s (54 k-points, 6 steps) on 16 vCPUs (AMD EPYC).", "Our DFT code, PBE0 single point, 2 runs (14 atoms, spin-polarised): 38 s (3×3×3 k-mesh) and 67 s (8 k-points) on 16 vCPUs (AMD EPYC).", "Our DFT code, PBE0 single point (28 atoms, 4 k-points, spin-polarised): 32 s on 32 vCPUs (AMD EPYC).", "Our DFT code, PBEsol+U single point, 2 runs (spin-polarised): 8 s (14 atoms, 8 k-points) and 14 s (28 atoms, 9 k-points) on 4 vCPUs (AMD EPYC).", "Our DFT code, PBE0 single point (14 atoms, 8 k-points, spin-polarised): 4.2 min on 16 vCPUs (AMD EPYC).", "Our DFT code, PBE0 single point (28 atoms, 4 k-points, spin-polarised): 4.7 min on 32 vCPUs (AMD EPYC).", "Our DFT code, PBE0 relaxation (14 atoms, 8 k-points, spin-polarised, 6 steps): 3.0 min on 16 vCPUs (AMD EPYC).", "Our DFT code, PBE0 relaxation (28 atoms, 4 k-points, spin-polarised, 6 steps): 63 s on 32 vCPUs (AMD EPYC).", "Our DFT code, r²SCAN single point with band energies, 2 runs (14 atoms, 90 k-points, spin-polarised): 33 s (bands at 27 k-points) and 34 s (bands at 122 k-points) on 16 vCPUs.", "Our DFT code, PBE0 single point with band energies (14 atoms, 3×3×3 k-mesh, bands at 2 k-points, spin-polarised): 60 s on 16 vCPUs (AMD EPYC).", "Together these used 8.1 vCPU-hours."]}}